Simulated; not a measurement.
{"formula": "Sc8OS3", "space_group": "R-3m", "property": "band gap", "method": {"name": "HSE06, without phonons or spin–orbit coupling", "program": "dft", "known_error": "In our tests HSE06 closed several narrow gaps, of up to 0.3 eV, and an optical one of 0.75 eV. A zero can also be false where the real crystal has a lower symmetry."}, "notes": ["The calculation keeps the crystal's symmetry, so it could miss a gap that needs orbitals or charges to order, or atoms to pair."], "caution": "Some of these results are doubtful; see the notes after them.", "structure": {"cell": {"a": 6.979, "c": 16.581}, "sites": [["Sc", "6c", 0, 0, 0.2453], ["Sc", "18h", 0.1514, 0.8486, 0.0837], ["O", "3a", 0, 0, 0], ["S", "9e", 0.5, 0, 0]], "relaxed_in": "r²SCAN", "starting_structure": "a calculated one from the Alexandria database"}, "values": {"band_gap_eV": 0.0}, "ground_state": {"method": "r²SCAN", "program": "dft", "energy_above_hull_meV_per_atom": 95, "band_gap_eV": 0.0, "magnetic_order": "ferromagnetic", "kind_of_order_is_decided_in_this_method": false}, "notes_on_the_results": {"notes": ["HSE06 loses the moments that r²SCAN has, so its result is for a state without any.", "The remaining notes are on the crystal's structure and ground state.", "The magnetic order is undecided, since a rougher run with opposed spins, which are slight within the atomic spheres, ended near or below parallel spins and wasn't followed up. DFT often gives a metal weak moments that the real one lacks, so this one's may not be real."]}, "run_times": {"this_property": ["HSE06 single point with band energies (12 atoms, 4×4×4 k-mesh, bands at 3 k-points, spin-polarised): 4.1 min on 16 vCPUs (AMD EPYC)."]}}